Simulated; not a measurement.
{"formula": "Zr2Ga", "space_group": "I4/mcm", "property": "relaxed structure and ground state", "method": {"name": "LDA", "program": "dft", "in_general": "The crystal is relaxed with density functional theory in a plane-wave PAW code, using LDA, the local density approximation, with spin. DFT starts from a learned potential's guess (PET-MAD or PET-OMat) where that lies near the starting structure, and from the starting structure too where the guess goes far. A few collinear magnetic orders are tried wherever a moment survives, and the relaxation keeps the starting symmetry unless such an order lowers it. All this is at 0 K, for perfectly ordered crystals, without zero-point energy, spin–orbit coupling, a Hubbard U or long-range dispersion forces.", "caveats": ["Its PAW files were made for PBE, and in tests two programs' LDA formation energies typically differed by 0.01 eV per atom, and by 0.02 in oxides."]}, "structure": {"cell": {"a": 6.545, "c": 5.367}, "sites": [["Zr", "8h", 0.1532, 0.6532, 0], ["Ga", "4a", 0, 0, 0.25]], "relaxed_in": "LDA", "starting_structure": "a measured one from the Crystallography Open Database", "before_relaxation": {"space_group": "I4/mcm", "cell": {"a": 6.708, "c": 5.437}, "sites": [["Zr", "8h", 0.1543, 0.6543, 0], ["Ga", "4a", 0, 0, 0.25]]}}, "values": {"volume_Å3_per_atom": 19.16, "density_g_per_cm3": 7.29, "formation_energy_eV_per_atom": -0.509, "band_gap_eV": 0.0, "magnetic_order": "none"}, "measured": ["Measured at an unlisted temperature: a = 6.708 Å and c = 5.437 Å (Havinga et al., Journal of the Less-Common Metals 27, 169, 1972; COD 1524521). The relaxed volume is 6.0% smaller. In the measured cell, the relaxed fractional coordinates put every atom within 0.01 Å of its measured place."], "notes_on_the_results": {"notes": ["Relaxed Zr₂Ga: space group I4/mcm, 6 atoms in the primitive cell, 19.16 Å³ per atom, 7.29 g/cm³", "Neighbours: Zr has 4 Ga at 2.82 Å and 11 Zr (1 at 2.84 and 10 at 3.23 to 3.51 Å). Ga has 2 Ga at 2.68 Å and 8 Zr at 2.82 Å.", "Formation energy: −0.509 eV per atom, from ω-Zr (space group P6/mmm; LDA puts this form 15 meV per atom lower than hcp Zr) and α-Ga (space group Cmce).", "Magnetism: no moments. No lower state came from starting with parallel or opposed spins.", "Band gap (LDA): none, so it is a metal. The density of states at the Fermi level, averaged over about 0.1 eV, is 0.87 per eV per atom."]}, "run_times": {"this_calculation": ["LDA single point, 17 runs: from 3 s (6 atoms, 7×7×7 k-mesh, light settings) to 44 s (6 atoms, 9×9×9 k-mesh) on 4 vCPUs, summing to 2.7 min.", "LDA relaxation (6 atoms, 7×7×7 k-mesh, 7 steps): 7 s on 4 vCPUs (AMD EPYC).", "LDA single point with band energies (6 atoms, 360 k-points, bands at 163 k-points): 6 s on 4 vCPUs (AMD EPYC).", "Together these used 12 vCPU-minutes."]}}